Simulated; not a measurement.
{"material": "amorphous SiO₂/largely crystalline HfO₂ with an oxide layer of 75% Tc and 25% Ba", "family": "dipole layers between amorphous silica and largely crystalline hafnia", "design": {"dopant": "Tc", "codopant": "Ba", "share": 25}, "added_cations_1e14_per_cm2": {"Ba": 1.81, "Tc": 5.44}, "method": "Learned potentials made this structure. NEP89 quenched the two films, and PET-MAD relaxed them, and then, with every mass set to 25 u, melted the middle of the stack at 5000 K, held it at 3200 K for 4.5 ps, cooled it to 1400 K in 9 ps and then to 100 K, and relaxed it. r²SCAN at 500 eV (PAW, Γ point, dipole correction) then relaxed it for up to 12 steps, towards 0.12 eV/Å. Atoms tagged 0 stayed where the potentials put them, and those tagged 2 moved as one body. The undoped stacks' and crystalline oxides' values were calculated beforehand in the DFT code, with the same PAW files. A threshold shift is the vacuum step of a blank, which is the same stack with a layer of HfO₂, less this stack's. In trials with Tc alone, no chain of bonds joined the silica to the hafnia in 8 of 11 cells. The shift of such a cell is that of two separate faces with the oxide between them, and not of a bonded gate stack.", "check_against_measurements": "This method missed its check: for six elements, differences between mean shifts were 0.32 V off, where 0.25 was allowed and predicting no change gives 0.44. That supports a large change's direction, and not its size. The other quantities are unchecked. No measured shift was compared for Ba. No measured shift was compared for Tc.", "limits": "There is no silicon channel, gate metal or fixed charge, and the layer was put at the interface by hand. The potentials have no explicit long-range electrostatics. PET-MAD's energies favour large dipoles more than r²SCAN's do, so it probably exaggerates differences between layers. The slab's free faces can set its gap. The melt's height is fixed by an assumed volume for each oxide, which the added thickness mostly repeats.", "note": "This is one small glass. Its step scatters from glass to glass by 0.6 to 1.2 V, depending on the layer, so only the mean of many is a prediction. A state's shares are as the DFT code divides it among the atoms, and another division would give other shares.", "zero_of_the_shifts": "The blank only adds HfO₂ to HfO₂, which should shift nothing, yet its vacuum step lies 0.26 ± 0.05 V from that of the stack with no layer, for an unknown cause. So the zero of these shifts is unsure by about that much, and those from the blank were mostly more negative than the measured ones.", "r2SCAN": {"vacuum_step_hafnia_less_silica_eV": -0.862, "slab_gap_eV": 1.901, "highest_filled_state_shares": {"Si": 0.0, "O": 0.96, "Hf": 0.04, "Tc": 0.0, "Ba": 0.0}, "lowest_empty_state_shares": {"Si": 0.0, "O": 0.49, "Hf": 0.03, "Tc": 0.48, "Ba": 0.0}, "threshold_shift_V": -0.531, "largest_force_left_eV_per_angstrom": 0.664, "dopants": {"Ba": {"effective_coordination_number": 5.67, "oxygen_bond_angstrom": 2.709, "share_of_its_oxygens_on_Si": 0.0, "share_of_its_oxygens_on_Hf": 0.42}, "Tc": {"effective_coordination_number": 4.03, "oxygen_bond_angstrom": 1.731, "share_of_its_oxygens_on_Si": 0.0, "share_of_its_oxygens_on_Hf": 0.42}}, "Si_O_Si_bridges": 48, "oxygens_on_one_Si": 0, "O_O_bonds": 0}, "structure_from_the_learned_potentials": {"cell_angstrom": [10.5, 10.5, 32.0], "elements": "Si O O O O O O O O O Si Si O Si O O O O O Si O O Si Si Si O O Si O O O O O Si Si Si Si O O O Si O Si O O Si O Si O O O O O O O Si Si O O Si O Si Si O O Si O O O O O Si Hf Hf O Hf Hf O O O Hf O Hf O O O O O O O O O O O Hf Hf O O O O O O O O O O O Hf O O O Hf O Hf Hf O Hf O O Hf O Hf Hf O O Hf O O Hf O O Hf Hf O Hf O O O Hf O Hf O O Hf O O O Tc O O Tc Tc O Tc Ba O O O O O O O O O O Tc Tc O O O O O O Ba O", "tags": "0100100000001111101000011001101000111101010101101010101100100110000111101112121222122222222111221122211212211212121112121222111221112121111212211111111111111111111111111111111", "positions_angstrom": [[1.001, 0.464, 6.398], [0.79, 9.308, 10.161], [0.733, 9.462, 5.772], [10.414, 1.648, 6.057], [2.747, 8.989, 12.012], [9.079, 9.995, 8.736], [3.467, 5.588, 7.61], [7.79, 6.24, 5.41], [2.524, 7.428, 5.785], [0.857, 7.606, 7.723], [3.625, 1.691, 6.862], [9.263, 5.832, 5.993], [9.15, 1.889, 12.468], [4.212, 9.567, 11.758], [1.673, 8.443, 20.552], [7.664, 4.08, 12.372], [7.311, 6.637, 11.779], [1.061, 4.887, 7.96], [0.607, 0.045, 12.428], [0.24, 6.236, 8.353], [2.949, 3.075, 7.349], [9.174, 3.035, 8.09], [0.988, 7.881, 6.121], [8.182, 5.319, 11.452], [2.364, 3.764, 11.401], [4.939, 6.402, 5.462], [7.831, 2.153, 6.032], [0.106, 1.47, 11.782], [0.331, 6.41, 9.936], [4.55, 7.909, 7.542], [4.927, 1.861, 10.265], [6.599, 3.22, 8.09], [0.977, 0.293, 8.004], [2.572, 4.368, 8.223], [7.751, 2.522, 11.894], [0.051, 10.431, 9.259], [0.544, 6.23, 11.532], [7.433, 9.01, 10.591], [10.41, 6.859, 5.4], [5.357, 8.475, 12.167], [3.802, 6.824, 6.577], [7.778, 2.333, 10.296], [9.294, 2.764, 6.466], [8.072, 4.814, 9.887], [5.089, 1.95, 6.194], [6.433, 7.83, 11.133], [2.686, 3.957, 9.803], [7.906, 3.385, 9.067], [1.212, 2.67, 11.822], [3.947, 0.714, 8.095], [4.266, 0.54, 12.456], [9.305, 6.053, 7.617], [10.362, 1.229, 10.204], [6.349, 5.993, 7.572], [1.809, 5.242, 11.872], [4.795, 1.963, 11.879], [7.565, 9.588, 9.066], [6.233, 4.165, 5.635], [0.603, 7.705, 12.215], [6.339, 5.727, 5.965], [6.504, 0.295, 8.84], [4.973, 0.554, 9.306], [1.17, 9.158, 11.735], [2.498, 0.951, 5.95], [7.126, 8.416, 8.047], [6.422, 2.822, 6.503], [9.533, 4.225, 5.741], [9.682, 5.512, 11.996], [5.666, 7.169, 9.861], [3.758, 3.214, 12.119], [4.449, 9.792, 10.166], [5.906, 7.376, 8.277], [5.544, 0.149, 22.094], [6.411, 7.226, 19.865], [9.711, 3.639, 17.44], [8.839, 7.008, 26.171], [5.46, 3.263, 22.392], [1.835, 8.262, 24.586], [3.108, 6.964, 22.453], [1.838, 0.287, 24.781], [3.588, 9.674, 25.07], [5.337, 8.262, 24.588], [8.277, 4.085, 18.955], [0.091, 5.858, 26.594], [3.588, 3.051, 26.542], [8.838, 5.535, 24.785], [0.088, 8.298, 26.543], [5.336, 3.011, 24.585], [7.084, 3.05, 26.541], [7.087, 8.3, 26.546], [3.589, 0.611, 26.595], [3.856, 9.434, 22.956], [4.13, 1.58, 22.357], [1.98, 0.18, 21.415], [3.588, 4.423, 25.07], [0.088, 9.672, 25.073], [2.017, 3.456, 21.157], [9.775, 5.356, 19.848], [0.088, 3.049, 26.539], [7.087, 0.61, 26.6], [1.838, 3.012, 24.585], [6.971, 9.52, 23.025], [6.219, 0.626, 20.118], [3.588, 5.86, 26.597], [7.293, 5.462, 20.069], [8.837, 8.262, 24.588], [5.34, 0.286, 24.781], [1.972, 8.712, 22.461], [5.469, 8.78, 21.033], [5.337, 5.537, 24.782], [3.744, 4.273, 23.011], [7.087, 9.673, 25.075], [3.385, 7.047, 16.092], [1.839, 7.007, 26.168], [5.095, 7.566, 22.575], [9.964, 4.285, 22.803], [8.758, 8.624, 22.29], [8.837, 0.286, 24.786], [10.022, 7.07, 21.688], [5.338, 1.758, 26.169], [5.223, 6.78, 18.222], [8.838, 1.758, 26.17], [5.337, 7.008, 26.171], [7.086, 5.861, 26.595], [2.533, 0.003, 18.614], [3.263, 5.119, 21.148], [0.088, 9.335, 22.982], [0.088, 0.61, 26.596], [1.839, 1.759, 26.168], [1.91, 2.476, 17.534], [0.115, 1.621, 22.681], [2.016, 2.121, 22.477], [7.086, 4.424, 25.07], [7.177, 4.296, 22.904], [0.089, 4.423, 25.069], [8.476, 0.559, 18.421], [0.902, 3.56, 15.195], [8.516, 3.215, 20.727], [8.705, 5.436, 21.702], [1.84, 5.537, 24.778], [8.889, 2.471, 22.534], [3.584, 8.301, 26.54], [8.837, 3.012, 24.586], [0.455, 6.941, 19.7], [7.341, 7.016, 22.282], [8.006, 6.009, 17.625], [9.327, 5.752, 15.203], [4.821, 0.206, 15.554], [2.109, 5.964, 19.782], [4.907, 10.395, 17.241], [0.504, 2.716, 16.601], [4.517, 6.028, 16.789], [6.764, 8.99, 18.574], [9.231, 6.713, 16.604], [4.521, 2.272, 18.483], [10.334, 1.237, 16.14], [6.868, 3.302, 17.878], [8.205, 8.337, 20.23], [3.746, 4.576, 17.228], [5.223, 1.918, 15.396], [5.742, 5.661, 15.64], [3.237, 10.396, 15.046], [4.737, 3.753, 20.619], [6.831, 1.677, 22.513], [6.326, 2.021, 12.505], [1.253, 10.258, 19.681], [7.646, 10.166, 19.559], [8.797, 8.276, 16.194], [5.932, 9.718, 14.743], [0.124, 9.109, 18.933], [8.612, 10.45, 21.108], [0.21, 6.734, 17.552], [5.031, 6.27, 21.04], [7.324, 3.48, 15.424], [0.338, 1.173, 19.641]]}, "structure_after_r2SCAN": {"cell_angstrom": [10.5, 10.5, 32.0], "elements": "Si O O O O O O O O O Si Si O Si O O O O O Si O O Si Si Si O O Si O O O O O Si Si Si Si O O O Si O Si O O Si O Si O O O O O O O Si Si O O Si O Si Si O O Si O O O O O Si Hf Hf O Hf Hf O O O Hf O Hf O O O O O O O O O O O Hf Hf O O O O O O O O O O O Hf O O O Hf O Hf Hf O Hf O O Hf O Hf Hf O O Hf O O Hf O O Hf Hf O Hf O O O Hf O Hf O O Hf O O O Tc O O Tc Tc O Tc Ba O O O O O O O O O O Tc Tc O O O O O O Ba O", "tags": "0100100000001111101000011001101000111101010101101010101100100110000111101112121222122222222111221122211212211212121112121222111221112121111212211111111111111111111111111111111", "positions_angstrom": [[1.001, 0.464, 6.398], [0.788, 9.285, 10.141], [0.733, 9.462, 5.772], [10.414, 1.648, 6.057], [2.727, 8.951, 11.982], [9.079, 9.995, 8.736], [3.467, 5.588, 7.61], [7.79, 6.24, 5.41], [2.524, 7.428, 5.785], [0.857, 7.606, 7.723], [3.625, 1.691, 6.862], [9.263, 5.832, 5.993], [9.138, 1.87, 12.434], [4.192, 9.54, 11.744], [0.259, 8.639, 20.569], [7.594, 4.07, 12.355], [7.304, 6.629, 11.785], [1.061, 4.887, 7.96], [0.564, 0.01, 12.394], [0.24, 6.236, 8.353], [2.949, 3.075, 7.349], [9.174, 3.035, 8.09], [0.988, 7.881, 6.121], [8.159, 5.299, 11.456], [2.35, 3.746, 11.391], [4.939, 6.402, 5.462], [7.831, 2.153, 6.032], [0.09, 1.451, 11.773], [0.309, 6.398, 9.935], [4.55, 7.909, 7.542], [4.903, 1.848, 10.266], [6.599, 3.22, 8.09], [0.977, 0.293, 8.004], [2.572, 4.368, 8.223], [7.734, 2.507, 11.906], [0.052, 10.422, 9.258], [0.519, 6.201, 11.528], [7.434, 9.002, 10.586], [10.41, 6.859, 5.4], [5.356, 8.472, 12.156], [3.802, 6.824, 6.577], [7.761, 2.341, 10.299], [9.294, 2.764, 6.466], [8.067, 4.816, 9.882], [5.089, 1.95, 6.194], [6.436, 7.824, 11.13], [2.687, 3.953, 9.799], [7.906, 3.385, 9.067], [1.214, 2.639, 11.806], [3.947, 0.714, 8.095], [4.197, 0.524, 12.425], [9.305, 6.053, 7.617], [10.369, 1.224, 10.188], [6.349, 5.993, 7.572], [1.788, 5.217, 11.868], [4.767, 1.944, 11.879], [7.565, 9.588, 9.066], [6.233, 4.165, 5.635], [0.573, 7.679, 12.199], [6.339, 5.727, 5.965], [6.504, 0.295, 8.84], [4.97, 0.543, 9.308], [1.145, 9.13, 11.722], [2.498, 0.951, 5.95], [7.126, 8.416, 8.047], [6.422, 2.822, 6.503], [9.533, 4.225, 5.741], [9.665, 5.469, 11.989], [5.672, 7.159, 9.858], [3.75, 3.216, 12.117], [4.45, 9.773, 10.156], [5.906, 7.376, 8.277], [4.102, 0.38, 22.112], [4.942, 7.485, 19.839], [8.294, 3.63, 17.423], [7.399, 7.199, 26.185], [4.011, 3.482, 22.413], [0.395, 8.453, 24.6], [1.68, 7.183, 22.46], [0.398, 0.478, 24.795], [2.148, 9.865, 25.084], [3.898, 8.453, 24.602], [6.874, 4.296, 18.9], [-1.349, 6.049, 26.608], [2.148, 3.242, 26.555], [7.398, 5.726, 24.798], [-1.352, 8.489, 26.557], [3.896, 3.202, 24.599], [5.644, 3.241, 26.554], [5.647, 8.491, 26.56], [2.149, 0.802, 26.609], [2.429, 9.642, 22.965], [2.682, 1.805, 22.37], [0.545, 0.39, 21.439], [2.148, 4.614, 25.084], [-1.352, 9.864, 25.086], [0.572, 3.693, 21.221], [8.347, 5.578, 19.76], [-1.351, 3.24, 26.553], [5.647, 0.802, 26.613], [0.398, 3.204, 24.599], [5.513, 9.704, 23.037], [4.752, 0.906, 20.14], [2.149, 6.051, 26.611], [5.88, 5.753, 19.912], [7.397, 8.453, 24.602], [3.9, 0.478, 24.794], [0.539, 8.934, 22.472], [4.041, 9.038, 21.036], [3.897, 5.728, 24.795], [2.334, 4.523, 23.033], [5.648, 9.864, 25.088], [2.149, 7.434, 15.927], [0.4, 7.198, 26.182], [3.672, 7.8, 22.573], [8.474, 4.524, 22.771], [7.303, 8.839, 22.275], [7.397, 0.477, 24.799], [8.539, 7.283, 21.622], [3.899, 1.949, 26.182], [3.899, 6.993, 18.09], [7.398, 1.949, 26.184], [3.897, 7.199, 26.184], [5.646, 6.052, 26.608], [1.179, 0.18, 18.68], [1.822, 5.356, 21.186], [-1.364, 9.514, 22.983], [-1.351, 0.801, 26.609], [0.399, 1.95, 26.182], [0.583, 2.766, 17.492], [-1.348, 1.859, 22.691], [0.564, 2.316, 22.487], [5.646, 4.615, 25.084], [5.726, 4.516, 22.904], [-1.351, 4.614, 25.083], [7.013, 0.783, 18.464], [-0.701, 3.402, 15.09], [7.029, 3.476, 20.709], [7.238, 5.653, 21.632], [0.401, 5.728, 24.792], [7.429, 2.717, 22.531], [2.144, 8.492, 26.554], [7.397, 3.203, 24.6], [-0.956, 7.152, 19.672], [5.88, 7.224, 22.225], [6.76, 6.06, 17.324], [8.254, 6.111, 15.02], [3.716, 0.471, 15.348], [0.676, 6.166, 19.778], [3.597, 10.954, 17.062], [-0.886, 2.719, 16.628], [3.235, 6.343, 16.592], [5.266, 9.26, 18.553], [7.98, 6.967, 16.472], [3.148, 2.645, 18.462], [9.115, 1.124, 16.415], [5.459, 3.584, 17.772], [6.744, 8.582, 20.188], [2.429, 4.886, 16.941], [4.443, 2.03, 14.922], [4.48, 6.007, 15.458], [2.144, 10.867, 14.721], [3.301, 4.007, 20.642], [5.387, 1.897, 22.534], [6.297, 1.99, 12.496], [-0.152, 10.451, 19.686], [6.151, 10.4, 19.578], [7.435, 8.514, 16.145], [4.665, 9.646, 14.838], [-1.266, 9.308, 18.91], [7.145, 10.672, 21.123], [-1.109, 6.997, 17.509], [3.584, 6.533, 21.005], [6.165, 3.913, 15.353], [-1.045, 1.379, 19.621]]}, "run_times": ["melt and quench of 2 cells with the learned potential PET-MAD, 64 runs (175 atoms): 2,248 to 10,662 s each on 4 vCPUs (AMD EPYC, Intel Xeon).", "r²SCAN relaxation, 127 runs (175 atoms): 218 to 2,602 s each on 16 vCPUs (AMD EPYC, Intel Xeon).", "HSE06 single point, 2 runs (175 atoms): 895 to 1,028 s each on 16 vCPUs (AMD EPYC)."]}